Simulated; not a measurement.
{"formula": "Ta4NbRu3", "space_group": "P4/mmm", "property": "optical response and colour of a metal", "method": {"name": "r²SCAN", "program": "dft", "known_error": "In our tests on 21 metals, its reflectance near 633 nm missed the measured one by 4 percentage points in the median, but by 19 to 28 in copper, TiN and AuAl₂, and in an earlier test by 38 in VN."}, "notes": ["The spectrum is that of independent particles, without local fields or spin–orbit coupling. The free electrons' damping isn't calculated, but taken as 0.1 eV. The transitions between bands are smeared by 0.1 eV, and their lifetimes, which would smooth peaks and dips, are left out.", "A reflectance is a flat surface's at normal incidence, and the colour is that of its mirror reflection in daylight. They and ε are means over polarisations. The film is free-standing and has that mean ε, and the sunlight is AM1.5G. The sphere is far smaller than the wavelength, and a value for a range is a mean over photon energy.", "The lowest plasmon is taken as the first energy at which ε₁ rises through zero with an ε₂ under 2, or under 5 if that zero is sharp. The strongest peak of energy loss can lie far higher. Over 8 eV ε₁ often grazes zero, so the plasmon can be many eV wide, and another zero could have counted. Its energy hasn't been tested against measurement."], "values": {"unscreened_plasma_energy_of_free_electrons_eV": 4.05, "least_unscreened_plasma_energy_over_polarisations_eV": 3.96, "polarisation_of_plasmon_and_onset": "none, as they are those of the mean ε", "lowest_plasmon_eV": 15.75, "interband_onset_eV": null, "reflectance_percent": {"450 nm": 60, "550 nm": 62, "633 nm": 62, "650 nm": 61}, "permittivity_at_633_nm": {"ε1": 13, "ε2": 44}, "interband_ε2": {"0.5 eV": 61, "0.75 eV": 49, "1 eV": 39, "1.25 eV": 34, "1.5 eV": 33, "2 eV": 45, "3 eV": 25, "5 eV": 15}, "colour_CIELAB": {"L*": 83, "a*": 0, "b*": 2, "C*": 2}, "sunlight_absorbed_by_an_opaque_piece_percent": 39, "daylight_through_a_10_nm_film_percent": 11, "width_of_hyperbolic_range_eV": 0.0, "absorption_of_a_small_sphere_in_water_um2_per_um3": {"400 to 700 nm": 8.4, "700 to 1350 nm": 3.3}, "mean_interband_ε2_from_800_to_2500_nm": 41}, "structure": {"cell": {"a": 4.506, "c": 6.354}, "sites": [["Ta", "4i", 0, 0.5, 0.2491], ["Nb", "1a", 0, 0, 0], ["Ru", "1b", 0, 0, 0.5], ["Ru", "1c", 0.5, 0.5, 0], ["Ru", "1d", 0.5, 0.5, 0.5]], "relaxed_in": "r²SCAN", "starting_structure": "a calculated one from the Alexandria database"}, "ground_state": {"method": "r²SCAN", "program": "dft", "energy_above_hull_meV_per_atom": 8, "magnetic_order": "none"}, "notes_on_the_results": {"notes": ["The free electrons' plasma energy is 4.05 eV (4.1 across c and 4.0 along c). The mean ε₁ first rises through zero at 0.74 eV, but with an ε₂ of 54 that is too damped to count as a plasmon. The lowest zero that is sharp, or has little loss, is the plasmon at 15.75 eV.", "Up to 8 eV, the mean ε₂ of the transitions between bands has a local peak of 45 at 2.0 eV. It is already over 1 at 0.3 eV, the lowest energy that is looked at, so no onset is given. A clear window, in which it stays under 1 just above the plasmon, is looked for only where the plasmon lies under 5 eV.", "The absorption of a small sphere of it in water has no strong, clear peak between 0.5 and 5 eV, but rises to 35 μm² per μm³ by 5 eV. The sphere's plasmon needs ε₁ near −3.5 and a small ε₂.", "From 2.11 eV to 2.61 eV, ε₁ is negative for one polarisation and positive for another, and that is the widest of several such stretches. But to count as hyperbolic it has to be larger in size than ε₂ in both, and no such range is 0.05 eV wide. Within that stretch it comes nearest at 2.40 eV, where ε is −3.3 + 30i across c and 4.5 + 33i along c."]}, "run_times": {"this_property": ["r²SCAN single point with independent-particle optics (8 atoms, 490 k-points, 245-point k-mesh for the optics, 138 bands, k·p interpolation between the k-points): 61 s on 4 vCPUs (AMD EPYC)."]}}